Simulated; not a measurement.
{"reaction": "[MoO₂(C₂H₂O₄)(C₂O₄)(OH)]⁻ + C₂H₂O₄ ⇌ [MoO₂(C₂HO₄)(C₂H₂O₄)(C₂O₄)]⁻ + H₂O", "what": "Exchange of hydroxide, oxide or water for C₂H₂O₄, to give Mo(VI) with 3 × oxalate, at a net charge of −1", "ligand": {"name": "oxalate", "as_a_neutral_molecule": "C₂H₂O₄", "SMILES_without_its_movable_protons,_and_with_its_donors_numbered": "[O-:1]C(=[O:2])C([O-:3])=[O:4]"}, "about": "An equilibrium in water at 25 °C and infinite dilution, of the sort that decides what wet etches, cleans and polishes dissolve and keep in solution. A complex here has one central atom, and is given in its lowest form found, with whatever number of bound waters that has. Ions and ligands are crossed to fill series, so many of these species would really precipitate, polymerise or react further, or form too slowly to be seen, and none of that is considered.", "series": ["Exchange of hydroxide, oxide or water for C₂H₂O₄, to give M(VI) with 3 × oxalate, at a net charge of −1", "Exchange of hydroxide, oxide or water for L, with a charge of 0, to give Mo(VI) with 3 × L, at a net charge of −1", "Exchange of hydroxide, oxide or water for C₂H₂O₄, to give Mo(VI) with n × oxalate, at a net charge of −1", "Exchange of hydroxide, oxide or water for C₂H₂O₄, to give Mo(VI) with 3 × oxalate, at a net charge of q"], "method": {"solvent": "There are two models of the water, both inside a continuum. The fuller one gives each solute 12 explicit outer waters, beyond any that are bound to its centre. The other has no outer waters. The continuum has no hydrogen bonds, and hydrates small or highly charged ions too weakly, so without outer waters a reaction that neutralises charge is often too favourable by many powers of ten.", "structures": "The learned potential OrbMol-v2, with a cheap continuum and corrections from DFT, searched the number of bound waters, the donors, the protons' places, the shape and the conformation. The lowest forms were then relaxed in B3LYP-D4 by PySCF, in C-PCM water with SMD's radii, with def2-SVP on H to F, def2-TZVP on heavier atoms (less the main groups' f functions), and diffuse functions on N, chalcogens and halogens. They were ranked by their free energy in ωB97M-V, the main method, less 8 kJ/mol for each bound water, which is our estimate of its gain from outer waters. The lowest was given outer waters, as were any close second and any likely form with one or two more bound waters, which may last only among outer ones. The lowest of those was then taken, by that method and the potential's vibrations, or by DFT's own where those were in doubt. It's used in every method. The model with no outer waters uses the form from which that cluster was begun, which needn't be its own lowest. Except under its clusters, a species is described below as it is with no outer waters.", "outer_waters": "The learned potential searched about 250 arrangements of the outer waters on that form, and B3LYP-D4 relaxed the whole of the likeliest cluster in which the solute keeps its protons and ligands. Its vibrations are from one-sided differences of DFT's forces, less the potential's estimate of their anharmonic error. A solute X has the chemical potential of X(H₂O)₁₂, less that of (H₂O)₁₂ at a twelfth of the liquid's concentration. One minimum so stands for the liquid's many arrangements. Bound waters may come off as it relaxes, which leaves more than 12 outer ones, and those further ones are subtracted at water's own chemical potential. The solute's conformation isn't searched again among the waters, so it may keep an inner hydrogen bond that they would really open. A free ligand, or an ion with only water's ligands, usually has the mean of two or three independent searches. Any CCSD(T) value with outer waters is ωB97M-V's, plus what CCSD(T) changes in the reaction without them, in which each proton is for this counted as H₃O⁺ less H₂O. There is none if a species has another form among the waters.", "free_energies": "All methods share the terms for nuclear motion: a rigid rotor with B3LYP-D4's unscaled harmonic vibrations, from differences of its forces, with Grimme's free-rotor entropy for modes under about 100 cm⁻¹. Small imaginary wavenumbers, which waters' nearly free turns often give, count as real. The terms include the spin's multiplicity and the symmetry number, which for a complex and its clusters is that of its donors on the nearest ideal polyhedron, halved if it's chiral and its ligand isn't. A linear complex has the whole molecule's, if that is larger. Other forms, conformers and orbital degeneracy aren't counted. Solutes are at 1 mol/L, and water is the pure liquid.", "stand_ins": "So it searched again, with a closed-shell element standing in for the centre, for the forms and outer waters of [MoO₂(C₂H₂O₄)(C₂O₄)(OH)]⁻, and for the forms and outer waters of [MoO₂(C₂HO₄)(C₂H₂O₄)(C₂O₄)]⁻. DFT relaxed both results with the real element, and the second was taken if it was clearly lower or a new form.", "energies": "Final energies are single points by PySCF, in the def2-TZVPD basis with density fitting, in SMD's continuum of water at 25 °C, with SMD18's radii for Br and I and at least 2 Å for each metal. Elements past Kr have def2's scalar-relativistic core potentials, and there is no other relativity, no spin–orbit coupling and no counterpoise correction. The second continuum is C-PCM, with 1.2 times the van der Waals radii (1.32 Å for H, and at least 2.4 Å for metals) and no surface tensions. The values in a vacuum are on the same structures. There most ions with two or more negative charges don't bind their last electrons, which only the basis holds in.", "water": "With outer waters, a water molecule's chemical potential is the step from (H₂O)₁₂ to (H₂O)₁₃, by the means of about 16 searches of each. Without them, it's that of one molecule in the continuum, at 55.34 mol/L.", "properties": "Charges, spins and Wiberg's bond orders are of ωB97M-V's orbitals in SMD, in intrinsic atomic orbitals that are built on the free atoms' Hartree–Fock orbitals. The frontier levels are that calculation's too, where the lowest empty one is often a diffuse state, and the dipole is about the centre of mass.", "tests": "Of 464 species that were searched again with twice the starts, 13 came out over 14 kJ/mol lower with outer waters, which is 2.5 powers of ten in a constant, and 13 as much higher. The largest fall was 25 kJ/mol. Of 925 searches of outer waters on ions that had several, 1 ended over 25 kJ/mol above their middle one, or the lower of two. Such a stray is left out, but wouldn't be noticed in a complex with a ligand, which nearly always has only one. In 189 reactions with no outer waters, ωB97M-V/def2-QZVPPD was 2.9 kJ/mol from the main method on average (4.2% of their free energies' mean size). In 189 reactions with no outer waters, ωB97M-V by Psi4 was 0.9 kJ/mol from the main method on average (1.3% of their free energies' mean size).", "runs": "The runs below include those on rival forms, whose warnings needn't apply to the forms that are used."}, "results": [{"model": "with 12 outer waters", "equation": "[MoO₂(C₂H₂O₄)(C₂O₄)(OH)]⁻ + C₂H₂O₄ ⇌ [MoO₂(C₂HO₄)(C₂H₂O₄)(C₂O₄)]⁻ + H₂O", "known_error": "We found too few measured constants of this sort to check it. As a rough guide, this is the check of our binding constants. Against 553 binding constants that were measured, or follow from measured constants, ωB97M-V's values with 12 outer waters were 2.5 powers of ten off on average (50% of their mean size), with a mean error of +1.8.", "scatter": "Independent searches of one solute's outer waters scatter by about 6 kJ/mol, which here is a standard deviation of about 1.5 in the value.", "log₁₀ K of exchange": {"ωB97M-V": -2.6, "PBE0-D3(BJ)": -3.7, "r²SCAN-D4": -3.4}, "agreement": "The 3 methods agree in sign, and span 1.1, or 42% of ωB97M-V's value. They share the structures and the model of the water, whose errors aren't in that spread."}, {"model": "with no outer waters", "equation": "[MoO₂(C₂H₂O₄)(C₂O₄)(OH)]⁻ + C₂H₂O₄ ⇌ [MoO₂(C₂HO₄)(C₂H₂O₄)(C₂O₄)]⁻ + H₂O", "known_error": "We found too few measured constants of this sort to check it. As a rough guide, this is the check of our binding constants. Against 553 binding constants that were measured, or follow from measured constants, ωB97M-V's values with no outer waters were 9.3 powers of ten off on average (185% of their mean size), with a mean error of +9.3.", "log₁₀ K of exchange": {"ωB97M-V": -2.5, "PBE0-D3(BJ)": -2.8, "r²SCAN-D4": -2.5, "LC-ωPBE-D3(BJ)": -2.6}, "agreement": "The 4 methods agree in sign, and span 0.3, or 12% of ωB97M-V's value. They share the structures and the model of the water, whose errors aren't in that spread.", "in_another_continuum": {"ωB97M-V in C-PCM": -2.5}}], "free_energy's_parts_kJ_per_mol": {"ωB97M-V energy in a vacuum": -38.2, "ωB97M-V SMD solvation": 33.0, "B3LYP-D4 nuclear motion, with spin and symmetry": 19.2, "total with no outer waters": 14.0, "ωB97M-V change to the model with outer waters": 1.0, "total with 12 outer waters": 15.0}, "species": [{"species": "[MoO₂(C₂H₂O₄)(C₂O₄)(OH)]⁻", "spin": "singlet", "coordination_number": 6, "shape": "distorted octahedral", "opposite_each_other": ["O and carboxyl O of C₂H₂O₄", "O and carboxyl O of C₂O₄", "OH and carboxyl O of C₂O₄"], "bonds_to_the_centre": [{"donor": "carboxyl O of C₂O₄", "B3LYP-D4_lengths_Å": [2.044, 2.147], "ωB97M-V_bond_orders": [0.49, 0.35]}, {"donor": "carboxyl O of C₂H₂O₄", "B3LYP-D4_lengths_Å": [2.556], "ωB97M-V_bond_orders": [0.12]}, {"donor": "O", "B3LYP-D4_lengths_Å": [1.692, 1.704], "ωB97M-V_bond_orders": [1.79, 1.75]}, {"donor": "OH", "B3LYP-D4_lengths_Å": [1.946], "ωB97M-V_bond_orders": [0.67]}], "ωB97M-V_charges_e": {"Mo": 1.87, "C₂O₄": -1.33, "C₂H₂O₄": -0.03, "O, on average": -0.58, "OH": -0.36}, "the_ligands'_movable_protons_are_on": {"carboxyl O": 2}, "most_positive_proton": {"on": "O", "ωB97M-V_charge_e": 0.443, "B3LYP-D4_bond_length_Å": 0.978}, "ωB97M-V_levels_eV": {"highest filled": -10.229, "lowest empty": -0.224}, "ωB97M-V_dipole_D": 13.96, "ωB97M-V_SMD_solvation_energy_kJ_per_mol": -269.4, "B3LYP-D4_zero_point_energy_kJ_per_mol": 251.6, "symmetry_number": 0.5, "searched": {"relaxations by the learned potential": 616, "constitutions ranked by DFT": 64, "forms that DFT began to relax": 19}, "other_forms": [{"form": "[MoO₂(C₂HO₄)(C₂O₄)]⁻", "spin": "singlet", "shape": "octahedral", "donors": {"carboxyl O of C₂O₄": 2, "carboxyl O of C₂HO₄": 2, "O": 2}, "the_ligands'_movable_protons_are_on": {"carboxyl O": 1}, "free_energy_above_it_with_no_outer_waters_kJ_per_mol": {"ωB97M-V": -18.4, "PBE0-D3(BJ)": -17.0, "r²SCAN-D4": -15.3, "LC-ωPBE-D3(BJ)": -19.9}}, {"form": "[MoO₂(C₂HO₄)(C₂O₄)(H₂O)]⁻", "spin": "singlet", "shape": "octahedral", "donors": {"carboxyl O of C₂HO₄": 1, "carboxyl O of C₂O₄": 2, "O": 2, "H₂O": 1}, "the_ligands'_movable_protons_are_on": {"carboxyl O": 1}, "free_energy_above_it_with_no_outer_waters_kJ_per_mol": {"ωB97M-V": 5.2, "PBE0-D3(BJ)": 7.3, "r²SCAN-D4": 6.1, "LC-ωPBE-D3(BJ)": 6.3}}], "forms_compared_with_outer_waters": {"about": "Each is from its own search, and as DFT left it. Their free energies are by ωB97M-V and the learned potential's vibrations, and are unsure by about 10 kJ/mol. ", "forms": [{"form": "[MoO₂(C₂H₂O₄)(C₂O₄)(OH)]⁻", "spin": "singlet", "shape": "octahedral", "donors": {"carboxyl O of C₂O₄": 2, "carboxyl O of C₂H₂O₄": 1, "O": 2, "OH": 1}, "the_ligands'_movable_protons_are_on": {"carboxyl O": 2}, "free_energy_kJ_per_mol": 0}, {"form": "[MoO₂(C₂HO₄)(C₂O₄)]⁻", "spin": "singlet", "shape": "octahedral", "donors": {"carboxyl O of C₂O₄": 2, "carboxyl O of C₂HO₄": 2, "O": 2}, "the_ligands'_movable_protons_are_on": {"carboxyl O": 1}, "free_energy_kJ_per_mol": 16}]}, "its_clusters_with_outer_waters": [{"hydrogen_bonds_given_to_the_outer_waters": 2, "hydrogen_bonds_taken_from_them": 8, "ωB97M-V_charge_on_them_e": -0.06, "B3LYP-D4_bonds_to_the_centre_Å": {"carboxyl O of C₂O₄": [2.07, 2.137], "carboxyl O of C₂H₂O₄": [2.516], "O": [1.692, 1.711], "OH": [1.912]}, "ωB97M-V_chemical_potential_less_that_with_no_outer_waters_kJ_per_mol": -11.7}]}, {"species": "C₂H₂O₄", "spin": "singlet", "the_ligands'_movable_protons_are_on": {"carboxyl O": 2}, "most_positive_proton": {"on": "O", "ωB97M-V_charge_e": 0.444, "B3LYP-D4_bond_length_Å": 0.978}, "ωB97M-V_most_negative_donor's_charge_e": -0.55, "ωB97M-V_levels_eV": {"highest filled": -10.83, "lowest empty": 0.26}, "ωB97M-V_dipole_D": 4.28, "ωB97M-V_SMD_solvation_energy_kJ_per_mol": -45.9, "B3LYP-D4_zero_point_energy_kJ_per_mol": 126.8, "symmetry_number": 1, "searched": {"relaxations by the learned potential": 176, "constitutions ranked by DFT": 1, "forms that DFT began to relax": 4}, "its_clusters_with_outer_waters": [{"hydrogen_bonds_given_to_the_outer_waters": 2, "hydrogen_bonds_taken_from_them": 3, "ωB97M-V_charge_on_them_e": 0.19, "ωB97M-V_chemical_potential_less_that_with_no_outer_waters_kJ_per_mol": -1.9}, {"hydrogen_bonds_given_to_the_outer_waters": 2, "hydrogen_bonds_taken_from_them": 2, "ωB97M-V_charge_on_them_e": 0.16, "ωB97M-V_chemical_potential_less_that_with_no_outer_waters_kJ_per_mol": -6.9}, {"hydrogen_bonds_given_to_the_outer_waters": 2, "hydrogen_bonds_taken_from_them": 4, "ωB97M-V_charge_on_them_e": 0.23, "ωB97M-V_chemical_potential_less_that_with_no_outer_waters_kJ_per_mol": -8.8}]}, {"species": "[MoO₂(C₂HO₄)(C₂H₂O₄)(C₂O₄)]⁻", "spin": "singlet", "coordination_number": 6, "shape": "distorted octahedral", "opposite_each_other": ["O and carboxyl O of C₂H₂O₄", "O and carboxyl O of C₂O₄", "carboxyl O of C₂HO₄ and carboxyl O of C₂O₄"], "bonds_to_the_centre": [{"donor": "carboxyl O of C₂HO₄", "B3LYP-D4_lengths_Å": [1.993], "ωB97M-V_bond_orders": [0.52]}, {"donor": "carboxyl O of C₂O₄", "B3LYP-D4_lengths_Å": [2.022, 2.105], "ωB97M-V_bond_orders": [0.53, 0.4]}, {"donor": "carboxyl O of C₂H₂O₄", "B3LYP-D4_lengths_Å": [2.511], "ωB97M-V_bond_orders": [0.13]}, {"donor": "O", "B3LYP-D4_lengths_Å": [1.681, 1.717], "ωB97M-V_bond_orders": [1.86, 1.68]}], "ωB97M-V_charges_e": {"Mo": 1.89, "C₂HO₄": -0.58, "C₂H₂O₄": 0.02, "C₂O₄": -1.25, "O, on average": -0.54}, "the_ligands'_movable_protons_are_on": {"carboxyl O": 3}, "most_positive_proton": {"on": "O", "ωB97M-V_charge_e": 0.445, "B3LYP-D4_bond_length_Å": 0.978}, "ωB97M-V_levels_eV": {"highest filled": -10.349, "lowest empty": -0.889}, "ωB97M-V_dipole_D": 15.01, "ωB97M-V_SMD_solvation_energy_kJ_per_mol": -251.6, "B3LYP-D4_zero_point_energy_kJ_per_mol": 316.9, "symmetry_number": 0.5, "searched": {"relaxations by the learned potential": 792, "constitutions ranked by DFT": 64, "forms that DFT began to relax": 18}, "other_forms": [{"form": "[MoO₂(C₂HO₄)₃]⁻", "spin": "singlet", "shape": "octahedral", "donors": {"carboxyl O of C₂HO₄": 4, "O": 2}, "the_ligands'_movable_protons_are_on": {"carboxyl O": 3}, "free_energy_above_it_with_no_outer_waters_kJ_per_mol": {"ωB97M-V": -1.4, "PBE0-D3(BJ)": 3.7, "r²SCAN-D4": 7.6, "LC-ωPBE-D3(BJ)": -2.1}}, {"form": "[MoO₂(C₂HO₄)₃(H₂O)]⁻", "spin": "singlet", "shape": "octahedral", "donors": {"carboxyl O of C₂HO₄": 3, "H₂O": 1, "O": 2}, "the_ligands'_movable_protons_are_on": {"carboxyl O": 3}, "free_energy_above_it_with_no_outer_waters_kJ_per_mol": {"ωB97M-V": 15.0, "PBE0-D3(BJ)": 16.0, "r²SCAN-D4": 16.8, "LC-ωPBE-D3(BJ)": 16.6}}], "B3LYP-D4_atoms_Å": "Mo 0.000 0.000 0.000; O -1.584 -2.420 -3.660; C -0.965 -3.114 -2.889; O -0.812 -4.416 -3.055; C -0.278 -2.569 -1.607; O -0.429 -1.288 -1.458; O 0.315 -3.338 -0.875; O -1.409 -1.714 1.175; C -1.027 -2.547 1.985; O 0.202 -2.723 2.373; C -2.061 -3.494 2.629; O -1.524 -4.305 3.520; O -3.225 -3.447 2.311; O -2.011 0.548 -0.290; C -2.631 1.225 0.622; O -3.789 1.602 0.590; C -1.700 1.540 1.828; O -0.504 1.030 1.665; O -2.056 2.185 2.791; O 0.782 1.189 -0.896; O 1.251 -0.855 0.808; H -0.283 -4.784 -2.317; H 0.791 -2.076 1.885; H -2.210 -4.884 3.908", "forms_compared_with_outer_waters": {"about": "Each is from its own search, and as DFT left it. Their free energies are by ωB97M-V and the learned potential's vibrations, and are unsure by about 10 kJ/mol. ", "forms": [{"form": "[MoO₂(C₂HO₄)(C₂H₂O₄)(C₂O₄)]⁻", "spin": "singlet", "shape": "octahedral", "donors": {"carboxyl O of C₂HO₄": 1, "carboxyl O of C₂H₂O₄": 1, "carboxyl O of C₂O₄": 2, "O": 2}, "the_ligands'_movable_protons_are_on": {"carboxyl O": 3}, "free_energy_kJ_per_mol": 0}, {"form": "[MoO₂(C₂HO₄)₃(H₂O)]⁻", "spin": "singlet", "shape": "octahedral", "donors": {"carboxyl O of C₂HO₄": 3, "H₂O": 1, "O": 2}, "the_ligands'_movable_protons_are_on": {"carboxyl O": 3}, "free_energy_kJ_per_mol": 10}, {"form": "[MoO₂(C₂HO₄)₃]⁻", "spin": "singlet", "shape": "octahedral", "donors": {"carboxyl O of C₂HO₄": 4, "O": 2}, "the_ligands'_movable_protons_are_on": {"carboxyl O": 3}, "free_energy_kJ_per_mol": 11}]}, "its_clusters_with_outer_waters": [{"hydrogen_bonds_given_to_the_outer_waters": 3, "hydrogen_bonds_taken_from_them": 6, "ωB97M-V_charge_on_them_e": 0.2, "B3LYP-D4_bonds_to_the_centre_Å": {"carboxyl O of C₂HO₄": [1.974], "carboxyl O of C₂O₄": [2.052, 2.126], "carboxyl O of C₂H₂O₄": [2.421], "O": [1.683, 1.704]}, "ωB97M-V_chemical_potential_less_that_with_no_outer_waters_kJ_per_mol": -25.5}], "the_first_cluster's_B3LYP-D4_atoms_Å": "Mo 0.000 0.000 0.000; O -1.763 -2.851 -3.178; C -0.968 -3.424 -2.453; O -0.866 -4.723 -2.425; C -0.005 -2.625 -1.538; O -0.474 -1.440 -1.264; O 1.056 -3.091 -1.181; O -0.229 -1.759 1.648; C -0.530 -2.818 2.179; O -0.145 -3.188 3.359; C -1.404 -3.851 1.428; O -1.438 -5.023 1.998; O -1.951 -3.540 0.388; O -2.082 -0.080 0.425; C -2.546 0.501 1.478; O -3.711 0.541 1.841; C -1.420 1.198 2.294; O -0.246 1.050 1.746; O -1.643 1.805 3.327; O 0.028 1.297 -1.072; O 1.641 -0.347 0.303; H -0.220 -5.144 -1.740; H 0.578 -2.554 3.749; H -1.761 -5.783 1.327; O -2.964 1.652 -2.451; H -2.435 0.991 -2.952; H -3.865 1.552 -2.792; O 2.902 -2.582 1.681; H 2.475 -1.877 1.159; H 2.634 -2.385 2.602; O 2.138 -5.183 1.093; H 2.347 -4.234 1.268; H 1.758 -5.532 1.930; O -1.409 -0.173 -3.891; H -1.692 -0.149 -4.818; H -1.585 -1.095 -3.595; O 1.401 -0.139 -3.743; H 0.420 -0.136 -3.817; H 1.709 -0.445 -4.609; O 1.803 -1.802 4.194; H 1.811 -0.807 4.057; H 2.104 -1.969 5.100; O -3.400 -6.033 -1.736; H -3.696 -6.734 -2.337; H -2.646 -5.613 -2.191; O -1.880 -6.862 0.383; H -0.999 -6.769 -0.053; H -2.523 -6.621 -0.332; O 1.881 0.779 3.635; H 1.459 1.363 4.310; H 1.272 0.855 2.875; O 0.802 -6.254 3.288; H -0.017 -5.788 3.031; H 1.046 -5.871 4.144; O 0.516 -6.103 -0.789; H 1.127 -5.689 -0.107; H 1.058 -6.737 -1.283; O 0.323 2.402 5.247; H -0.388 2.305 4.575; H 0.568 3.339 5.219"}], "run_times": ["a search by a learned potential (OrbMol-v2, with a cheap continuum), with single points and forces by B3LYP-D4 in C-PCM water in PySCF, 2 runs (25 to 30 atoms): 1,054 to 2,226 s each on 16 vCPUs (AMD EPYC).", "relaxation of the likeliest forms by B3LYP-D4 in C-PCM water, in PySCF, 3 runs (22 to 27 atoms): 753 to 1,539 s each on 16 vCPUs (AMD EPYC).", "a search by a learned potential (OrbMol-v2, with a cheap continuum and a closed-shell stand-in for the centre), with single points and forces by B3LYP-D4 in C-PCM water in PySCF, 2 runs (25 to 30 atoms): 1,147 to 2,894 s each on 16 vCPUs (AMD EPYC).", "relaxation of the likeliest forms by B3LYP-D4 in C-PCM water, in PySCF (19 atoms): 825 s on 8 vCPUs (AMD EPYC).", "a search by a learned potential (OrbMol-v2, with a cheap continuum), with single points by B3LYP-D4 in C-PCM water in PySCF, 2 runs (3 to 8 atoms): 18 to 63 s each on 8 vCPUs (AMD EPYC).", "relaxation of the likeliest forms by B3LYP-D4 in C-PCM water, in PySCF, 2 runs (3 to 8 atoms): 17 to 76 s each on 4 vCPUs (AMD EPYC).", "vibrations by B3LYP-D4 in C-PCM water, in PySCF, 2 runs (3 to 8 atoms): 5 to 92 s each on 4 vCPUs (AMD EPYC).", "def2-TZVPD single points in PySCF, in four functionals in SMD water, and in ωB97M-V also in C-PCM and a vacuum, 7 runs (3 to 16 atoms): 11 to 1,397 s each on 4 vCPUs (AMD EPYC, Intel Xeon).", "def2-TZVPD single points in PySCF, in four functionals in SMD water, and in ωB97M-V also in C-PCM and a vacuum, 7 runs (19 to 24 atoms): 735 to 2,163 s each on 8 vCPUs (AMD EPYC, Intel Xeon).", "vibrations by B3LYP-D4 in C-PCM water, in PySCF, 5 runs (16 to 24 atoms): 487 to 2,287 s each on 16 vCPUs (AMD EPYC, Intel Xeon).", "a search for forms with more bound waters by a learned potential (OrbMol-v2, with a cheap continuum), with single points by B3LYP-D4 in C-PCM water in PySCF, 2 runs (22 to 27 atoms): 77 to 114 s each on 8 vCPUs (Intel Xeon).", "a search of outer waters by a learned potential (OrbMol-v2, with a cheap continuum), 8 runs (44 to 63 atoms): 692 to 1,827 s each on 32 vCPUs (AMD EPYC, Intel Xeon).", "relaxation with outer waters by B3LYP-D4 in C-PCM water, in PySCF, 5 runs (44 to 52 atoms): 292 to 2,583 s each on 16 vCPUs (AMD EPYC, Intel Xeon).", "a search of outer waters by a learned potential (OrbMol-v2, with a cheap continuum), with a closed-shell stand-in for the centre, 5 runs (52 to 63 atoms): 970 to 1,733 s each on 32 vCPUs (AMD EPYC, Intel Xeon).", "def2-TZVPD single points in PySCF, in three functionals in SMD water, 2 runs (52 to 55 atoms): 1,073 to 1,746 s each on 32 vCPUs (AMD EPYC).", "relaxation with outer waters by B3LYP-D4 in C-PCM water, in PySCF, 8 runs (55 to 63 atoms): 1,046 to 4,944 s each on 32 vCPUs (AMD EPYC).", "vibrations with outer waters by B3LYP-D4 in C-PCM water, in PySCF, 10 runs (44 to 60 atoms): 1,257 to 4,582 s each on 32 vCPUs (AMD EPYC, Intel Xeon).", "def2-TZVPD single points in PySCF, in three functionals in SMD water, 3 runs (44 atoms): 649 to 722 s each on 16 vCPUs (AMD EPYC, Intel Xeon).", "def2-TZVPD single points in PySCF, in four functionals in SMD water, and in ωB97M-V also in C-PCM and a vacuum (27 atoms): 947 s on 16 vCPUs (AMD EPYC).", "vibrations by B3LYP-D4 in C-PCM water, in PySCF (27 atoms): 1,279 s on 32 vCPUs (AMD EPYC).", "def2-TZVPD single points in PySCF, in three functionals in SMD water, 3 runs (60 to 63 atoms): 1,441 to 1,707 s each on 60 vCPUs (AMD EPYC)."]}